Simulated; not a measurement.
{"formula": "Sr3Au3Si", "space_group": "C2/m", "property": "relaxed structure and formation energy", "method": {"name": "r²SCAN", "program": "dft", "known_error": "On alloys and other crystals with few anions or none in our tests, it missed measured formation enthalpies by 0.05 eV per atom and volumes by 1.5% on average. Its competing phases and elements may have used any of our builds. Put on one zero, their energies agreed within 0.13 meV per atom in nine of ten, but about one magnetic run in fifty ended in another state."}, "notes": ["A learned potential took the relaxation's first steps, and DFT finished it. No distortion of lower symmetry was looked for, except any that an order of spins or orbitals brings, so the crystal may be unstable against one.", "The values with spin–orbit coupling rest on a further run, with no atom moved. All the others leave it out.", "The hull is built from a list of measured and predicted phases of these elements, in the same method. Most of those were relaxed by a learned potential and then loosely by DFT, which in a few left the potential's cell as it was.", "In our tests the cohesive energies of 22 transition metals missed by 0.4 eV per atom on average, and a compound carries its elements' errors in proportion.", "The states at the Fermi level are averaged over about 0.1 eV.", "A label such as Sr1 counts that element's sites, in the structure's order.", "The formation energy is relative to fcc Sr (ferromagnetic in r²SCAN, unlike the real metal; the moments lower that metal by about 8 meV per Sr atom), fcc Au and diamond Si.", "Our list of phases has no other structure of this formula, so none was compared."], "caution": "Some of these results are doubtful; see the notes after them.", "values": {"formation_energy_eV_per_atom": -0.744, "energy_above_hull_meV_per_atom": 37, "cohesive_energy_eV_per_atom": 3.65, "band_gap_eV": 0.0, "states_at_fermi_level_per_eV_per_atom": 0.42, "unenhanced_sommerfeld_coefficient_mJ_per_K2_per_mol_of_atoms": 0.99, "density_g_per_cm3": 7.57, "volume_Å3_per_atom": 27.63, "magnetic_order": "none", "formation_energy_with_spin_orbit_eV_per_atom": -0.751, "band_gap_with_spin_orbit_eV": 0.0, "states_at_fermi_level_with_spin_orbit_per_eV_per_atom": 0.45, "dimensions_of_bonding": 3, "is_polar": false, "nearest_neighbours_Å": {"Au–Si": 2.47, "Au–Au": 2.81, "Sr–Au": 3.16}, "neighbours": {"Sr1": "7 Au at 3.26 to 3.54 Å and 4 Si (1 at 3.32, 1 at 3.35 and 2 at 3.37 Å)", "Sr2": "7 Au (3 at 3.30, 2 at 3.31 and 2 at 3.36 Å) and 6 Sr (1 at 3.93, 3 at 4.03 and 2 at 4.14 Å)", "Sr3": "6 Au at 3.16 to 3.33 Å, 2 Si at 3.28 Å and 3 Sr (1 at 3.93 and 2 at 4.03 Å)", "Au1": "2 Si at 2.47 Å (124° apart), 1 Au at 2.81 Å and 6 Sr at 3.16 to 3.37 Å", "Au2": "2 Au at 2.89 and 3.02 Å and 7 Sr (2 at 3.26, 3 at 3.30 and 2 at 3.31 Å)", "Au3": "1 Si at 2.56 Å, 1 Au at 3.02 Å and 7 Sr at 3.29 to 3.54 Å", "Si": "3 Au (2 at 2.47 and 1 at 2.56 Å) and 6 Sr at 3.28 to 3.37 Å"}, "lowest_mixture_of_other_formulas": [{"formula": "SrAu", "space_group": "P2_1/m", "share_of_atoms": 0.381, "formation_energy_eV_per_atom": -0.822, "structure_is_from": "the Materials Project"}, {"formula": "Sr3Au4", "space_group": "Immm", "share_of_atoms": 0.333, "formation_energy_eV_per_atom": -0.812, "structure_is_by_analogy": true}, {"formula": "Sr2AuSi3", "space_group": "Fmmm", "share_of_atoms": 0.286, "formation_energy_eV_per_atom": -0.692, "structure_is_from": "OQMD"}], "energy_above_that_mixture_meV_per_atom": 37}, "structure": {"cell": {"a": 11.565, "b": 4.376, "c": 16.765, "beta": 114.21}, "sites": [["Sr", "4i", 0.0844, 0, 0.408], ["Sr", "4i", 0.0924, 0, 0.9209], ["Sr", "4i", 0.2742, 0, 0.2252], ["Au", "4i", 0.3784, 0, 0.4314], ["Au", "4i", 0.3795, 0, 0.9247], ["Au", "4i", 0.4304, 0, 0.7621], ["Si", "4i", 0.2198, 0, 0.627]], "relaxed_in": "r²SCAN", "before_relaxation": {"source": "a calculated one from the Alexandria database", "space_group": "C2/m", "cell": {"a": 11.522, "b": 4.48, "c": 15.856, "beta": 110.43}, "sites": [["Sr", "4i", 0.0299, 0, 0.3919], ["Sr", "4i", 0.1001, 0, 0.919], ["Sr", "4i", 0.251, 0, 0.2343], ["Au", "4i", 0.3394, 0, 0.4528], ["Au", "4i", 0.3854, 0, 0.9214], ["Au", "4i", 0.4516, 0, 0.7549], ["Si", "4i", 0.2556, 0, 0.6028]]}}, "notes_on_the_results": {"notes": ["The crystal's relaxation moved far from the starting structure.", "No lower state came from starting with parallel spins."]}, "run_times": {"relaxation_and_ground_state": ["The learned potential PET-MAD, first guess at the structure, which DFT may not use (14 atoms): 19 s on 4 vCPUs (Intel Xeon).", "r²SCAN single point (14 atoms, 25 k-points, spin-polarised): 58 s on 4 vCPUs (Intel Xeon).", "r²SCAN single point, 4 runs (14 atoms): from 17 s (108 k-points, light settings) to 35 s (288 k-points) on 16 vCPUs (Intel Xeon), summing to 94 s.", "r²SCAN relaxation, 3 runs (14 atoms): from 12 s (120 k-points, 4 steps) to 51 s (120 k-points, 13 steps) on 16 vCPUs, summing to 93 s.", "r²SCAN single point with band energies (14 atoms, 120 k-points, bands at 232 k-points): 20 s on 16 vCPUs (AMD EPYC).", "r²SCAN single point with density of states (14 atoms, 64 k-points, 512-point k-mesh for the density of states): 15 s on 16 vCPUs (AMD EPYC).", "r²SCAN+SOC single point with density of states (14 atoms, 64 k-points, 512-point k-mesh for the density of states): 42 s on 16 vCPUs (AMD EPYC).", "Together these used 76 vCPU-minutes."]}}